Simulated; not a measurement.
{"material": "amorphous Ge₂₈Sn₈Te₆₄", "nominal_atomic_percent": {"Ge": 28.0, "Sn": 8.0, "Te": 64.0}, "how_its_cells_were_made": "A learned potential (a NEP) cooled 6 melts of about 100 atoms (starting temperature 1200 K) at 0.7 to 2.1 K/ps, under 0.3 GPa, and another, PET-MAD, annealed them. VASP, in r²SCAN+rVV10 without spin, then relaxed each glass's atoms and volume at 0 K. The melts were cooled under a load, which was chosen to bring six trial glasses near their measured densities. So fast a quench leaves more disorder than a real glass has, and the composition may really crystallise or unmix.", "cell": "Number 4 of 6. One cell's values scatter about the glass's.", "atoms_in_the_cell": {"Ge": 28, "Sn": 8, "Te": 64}, "structure": {"method": "A learned potential's quench, last relaxed in r²SCAN+rVV10 by our DFT code.", "cubic_cell_side_angstrom": 15.024, "positions_angstrom": {"Ge": [[11.2, 4.83, 0.25], [2.18, 2.15, 5.6], [10.87, 5.38, 3.67], [5.76, 1.45, 9.34], [0.46, 10.94, 1.98], [10.0, 1.08, 2.17], [12.88, 1.84, 8.44], [2.28, 2.73, 13.83], [8.67, 6.84, 13.17], [14.85, 10.4, 8.14], [3.7, 3.61, 2.58], [14.31, 13.73, 5.96], [8.61, 13.26, 10.17], [10.32, 9.98, 11.7], [1.93, 8.41, 0.27], [8.95, 7.74, 9.51], [4.78, 7.43, 4.11], [4.12, 7.12, 12.34], [4.86, 13.72, 1.57], [1.78, 12.0, 8.43], [6.39, 6.9, 0.7], [9.53, 1.52, 9.57], [8.96, 7.76, 5.68], [12.89, 13.84, 1.64], [3.94, 14.54, 12.79], [13.64, 5.9, 9.09], [2.03, 8.12, 9.54], [6.52, 0.64, 1.54]], "Sn": [[6.14, 10.82, 5.6], [12.28, 6.74, 11.63], [8.29, 13.96, 5.01], [12.08, 12.54, 8.96], [0.12, 14.34, 12.86], [2.12, 3.24, 9.99], [0.64, 1.29, 2.25], [7.68, 4.43, 1.71]], "Te": [[3.41, 0.94, 3.65], [8.73, 5.13, 5.06], [6.39, 9.46, 14.93], [1.3, 3.87, 1.18], [11.19, 1.95, 6.48], [14.22, 14.61, 8.72], [9.11, 3.76, 14.21], [6.0, 13.37, 14.07], [4.49, 1.9, 11.73], [13.89, 10.68, 10.6], [0.22, 7.64, 7.66], [3.02, 10.41, 2.24], [4.77, 5.56, 5.96], [6.48, 4.06, 9.61], [11.51, 8.74, 13.63], [13.02, 11.21, 6.45], [14.11, 9.17, 3.29], [11.49, 5.99, 7.5], [2.27, 0.12, 14.82], [2.45, 13.06, 11.26], [3.52, 10.0, 8.58], [5.55, 13.85, 6.14], [9.83, 14.42, 8.0], [0.23, 2.19, 12.03], [5.44, 2.81, 0.47], [3.91, 6.57, 1.74], [6.6, 11.61, 9.79], [11.75, 2.14, 10.77], [14.43, 7.36, 1.25], [0.1, 13.3, 2.99], [1.84, 6.14, 13.18], [13.23, 4.88, 13.71], [4.05, 6.47, 9.8], [8.58, 3.26, 7.88], [6.05, 5.68, 13.29], [11.49, 14.55, 3.73], [7.15, 8.48, 3.72], [9.18, 11.24, 5.99], [7.79, 0.51, 11.25], [6.71, 12.31, 3.01], [11.79, 3.21, 2.34], [7.88, 1.84, 3.56], [2.17, 4.77, 5.3], [8.64, 15.0, 0.06], [13.3, 0.91, 0.17], [3.13, 9.4, 4.82], [7.14, 7.64, 7.66], [9.6, 11.83, 1.51], [10.23, 10.12, 3.64], [14.68, 1.86, 5.03], [11.26, 9.07, 9.37], [9.6, 5.54, 10.92], [7.83, 9.02, 11.54], [12.83, 6.35, 5.12], [12.13, 11.72, 0.33], [14.74, 3.66, 7.97], [0.59, 10.92, 14.47], [1.84, 12.83, 5.92], [2.89, 1.25, 7.95], [10.44, 6.95, 1.62], [4.87, 13.55, 8.85], [0.57, 8.38, 11.76], [4.26, 9.61, 13.18], [10.26, 12.54, 12.11]]}}, "density": {"method": "The volume that VASP's r²SCAN+rVV10 gave after the learned potential's quench.", "known_error": "It was about 4% under the measured density in 32 chalcogenide glasses and films.", "g_per_cm3": 5.46}, "thermal_conductivity": {"method": "Calculated by the harmonic theory of Allen and Feldman, in r²SCAN+rVV10 without spin, by our plane-wave PAW DFT code. That relaxed the cell's atoms again at its volume, to 0.003 eV/Å, and found its force constants by perturbation theory, at 300 eV and Γ. They were interpolated to 4×4×4 wavevectors. The long-ranged forces of the Born charges are left out in this cell, where the filled and empty levels at that k-point, which may be a defect's, lie within 0.5 eV, and the levels there are smeared by 0.05 eV. A mode's diffusivity sums its couplings to the others by the heat flux, and we gave that sum's delta function a Gaussian's standard deviation of 0.29 meV, which is four spacings of the lower half of the modes. The modes have Bose–Einstein statistics, and the structure is frozen at every temperature. Anharmonicity, the long free paths of sound waves, any electrons' heat and a film's interfaces are left out.", "known_error": "It usually reads low, and it failed its check on changes. For about 35 chalcogenide glasses and films at room temperature, it gave a median of about 0.75 of the measured value, and 0.6 to 1.15 for eight in ten. Most bulk selenides read about 0.7, as did Ge₂Sb₂Te₅, the best-measured film, while one laboratory's films and two Te-rich glasses mostly read high. It followed the changes among bulk Ge–Ga–Se glasses, but among like tellurides it did worse than assuming none. Other temperatures are unchecked, and many such glasses soften or crystallise below 600 K.", "cautions": ["Some of these results are doubtful; see the notes after them."], "at_300_k_w_per_m_k": 0.133, "along_x_y_and_z_at_300_k_w_per_m_k": [0.132, 0.141, 0.126], "by_temperature_w_per_m_k": {"100 K": 0.126, "150 K": 0.13, "200 K": 0.132, "250 K": 0.132, "300 K": 0.133, "400 K": 0.133, "500 K": 0.133, "600 K": 0.134}, "notes_on_the_results": {"cautions": ["In this cell, some interpolated modes away from Γ are imaginary, and are left out."]}}, "notes_on_the_results": {"remarks": ["2 of the 6 melts showed Bragg peaks at first, and ended amorphous only when cooled again, faster."]}, "run_times": ["r²SCAN+rVV10 relaxation, perturbation theory and Allen–Feldman sums in our DFT code (100 atoms): 2,733 s on 16 vCPUs (AMD EPYC)."]}